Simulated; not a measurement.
{"property": "binding of a point defect to a dislocation", "host": "GaP", "host_structure": "zinc-blende", "dislocation": "Lomer edge dislocation", "burgers_vector": "1/2⟨110⟩, 3.86 Å long", "line": "⟨110⟩", "glide_plane": "{001}", "core": "Ga core", "form": "5/7 ring (rings as seen along the line)", "defect": "P vacancy", "series": ["Substitutes for P, and its vacancy, at the Lomer edge dislocation (Ga core) in GaP, by defect", "P vacancy at the dislocations of GaP, by dislocation"], "definition": "The defect's energy in the perfect crystal less that at its best place found at the core, each over the same cell without it, so that a positive value means attraction. The defect is defined by the atoms added and removed, and may take any shape. The main value has the Fermi level at the middle of each method's own gap, and on each side the charge that HSE06 makes stable there, among those found. The cores' own bands keep their filling.", "cell": "A periodic cell of 560 atoms, 15.4 Å long along the line, has two straight dislocations of opposite sign. Each lies 19 Å from the nearest other, and the cell was strained to cancel its mean stress, except along the line. The two cores are chemically unlike, and can carry opposite charges, which shifts each one's electrostatic potential. One dislocation takes the defect.", "method": "Plane-wave PAW DFT in our DFT code, at 0 K, with no vibrations or spin–orbit coupling. Every run has a cutoff of 330 eV (the middle of its fade, and below the program's default for many elements) and Gaussian smearing of 0.01 eV. r²SCAN relaxed the structures, at its own lattice. The values in HSE06 and a dielectric-dependent r²SCAN hybrid (10.7% exact exchange, which is 1/ε∞ in r²SCAN) are single points on those. Each supercell's energy follows our DFT code's search for lower electronic states, magnetic ones included. The reference is a perfect supercell of 576 atoms with the same length along the line. Forces are under 0.02 eV/Å, at the k-point (¼, ¼, ¼). Charged cells have Kumagai and Oba's correction, with r²SCAN's static permittivity (a mean of 11.4), and the two cells are aligned by the potential at the atoms farthest from the cores. A charge counts only where our own test finds its carriers bound to the defect, and not spread through the cell or along a core. A carrier that only a hybrid's own relaxation would trap is missed.", "search": "At the core the learned potential PET-MAD made 54 relaxations, from unlike sites and from random leaps. At each charge of the main search another learned potential relaxed 33 starts. In 148 more in all, a neighbour had filled the vacancy. DFT relaxed 26 structures: the lowest of those and some sites picked for their strain or bonding, and at other charges its own lowest and some with a bond opened. The perfect crystal was searched likewise, with 26 in DFT.", "known_errors": "This kind of calculation missed its small check against measurements. In Si, r²SCAN binds neutral O 44% and neutral B 90% more strongly than measured, and neutral Au 53% more weakly, though measurements average over sites. A weaker check of sites, mostly against images of nitride alloys, passed with 9 of 10: in eight cases in GaN, AlN and diamond (four from one experiment) r²SCAN puts the solute on the observed side of the core, as its size alone would, and in GaN it picks the dislocation that gathers more Al, but not the one that gathers more Mg. Binding energies in other hosts, and the charge levels, are unchecked. In 15 repeats, a cell with 1.8 times the atoms changed r²SCAN's binding by 0.025 eV (3%) on average, and by up to 0.08 eV (20%) for a charged dopant in GaAs. In 5, a longer line changed it by 0.016 eV (1%) on average. In 29 random cases, two searches from different seeds, one twice as wide and neither with exchanges of atoms, gave main values within 0.05 eV in 25. For a vacancy and an interstitial in SiC they differed by 0.6 and 0.7 eV (19 and 66%). In 6 cases the energy at some charge differed by over 0.1 eV, so the other charges and the levels are less sure. On 67 bindings in 14 semiconductors, r²SCAN in VASP differed by 0.024 eV (2%) on average, and at most by 0.18 eV (43%), for Cu in InP. That leaves out five in which VASP ended in another spin state, and those in which it gave no value. In 58 tests of r²SCAN, PBEsol and RPBE on small cells, these settings gave forces within 0.5% of those at 600 eV with the default cores.", "doubts": ["A charged defect's binding here includes the electrostatic potential of a charged line, which depends on the distance to the other core, and in a real crystal on its screening.", "Some of these results are doubtful; see the notes after them."], "charge": {"at_the_core": 1, "in_the_perfect_crystal": 1}, "binding_energy_eV": {"r²SCAN": 2.33, "HSE06": 2.4, "dielectric-dependent r²SCAN hybrid": 2.42}, "by_charge": {"+3": {"r²SCAN at the core": "2 Ga at 1.80–1.85 Å from the defect's middle, 0.0 μB, but not stable while the clean core is neutral, so the core itself may hold these carriers", "r²SCAN in the perfect crystal": "4 Ga at 2.87–2.88 Å from the defect's middle, 0.0 μB, and metastable, as freeing carriers to a band gains 0.21 eV"}, "+2": {"r²SCAN at the core": "2 Ga at 1.81–1.83 Å from the defect's middle, 1.0 μB, but not stable while the clean core is neutral, so the core itself may hold these carriers", "r²SCAN in the perfect crystal": "4 Ga at 2.62–2.65 Å from the defect's middle, 1.0 μB, and metastable, as freeing carriers to a band gains 0.16 eV"}, "+1": {"r²SCAN at the core": "2 Ga at 1.81–1.83 Å from the defect's middle, 0.0 μB", "r²SCAN in the perfect crystal": "4 Ga at 2.08–2.62 Å from the defect's middle, 0.0 μB", "binding_eV": {"r²SCAN": 2.33, "HSE06": 2.4}}, "0": {"r²SCAN at the core": "1 Ga + 2 P at 0.75–2.53 Å from the defect's middle, 1.0 μB, but not stable while the clean core is neutral, so the core itself may hold these carriers", "r²SCAN in the perfect crystal": "4 Ga at 2.04–2.27 Å from the defect's middle, 1.0 μB"}, "−1": {"r²SCAN at the core": "1 Ga + 2 P at 0.70–2.55 Å from the defect's middle, 0.0 μB, but not stable while the clean core is neutral, so the core itself may hold these carriers", "r²SCAN in the perfect crystal": "4 Ga at 2.02 Å from the defect's middle, 0.0 μB"}, "−2": {"r²SCAN at the core": "1 Ga + 2 P at 1.10–2.31 Å from the defect's middle, 1.0 μB, but not stable while the clean core is neutral, so the core itself may hold these carriers", "r²SCAN in the perfect crystal": "4 Ga at 1.92–1.93 Å from the defect's middle, 1.0 μB"}, "−3": {"r²SCAN at the core": "not calculated", "r²SCAN in the perfect crystal": "3 P + 1 Ga at 2.14–2.21 Å from the defect's middle, 0.0 μB"}}, "charge_levels": {"about": "Transitions between the charges that count, in eV above the perfect crystal's valence edge, so with no shallow, hydrogen-like ones. HSE06 has only the charges that r²SCAN makes stable, or nearly so, in or near its gap, at the core or in the crystal. The core's are given only within the window in which the clean core stays neutral, as judged by the clean array's bands and by opening a bond to trap two carriers.", "r²SCAN": {"crystal's_gap": 1.85, "in_the_perfect_crystal": {"+1/−1": 0.86, "−1/−3": 1.53}, "window": [0.34, 1.14], "at_the_core": "none found", "binding_eV_with_the_Fermi_level_at_the_window's_ends": [2.33, 1.77]}, "HSE06": {"crystal's_gap": 2.23, "in_the_perfect_crystal": {"+3/+1": 0.17, "+1/−1": 1.14, "−1/−3": 1.91}, "window": [0.5, 1.59], "at_the_core": "none found", "binding_eV_with_the_Fermi_level_at_the_window's_ends": [2.4, 1.49]}}, "by_place": {"about": "r²SCAN's binding at each unlike place that it relaxed, with the charge +1 there and in the perfect crystal. A vacancy that hopped has no volume here.", "columns": ["x from the core's middle (Å)", "y", "the clean site's volume (% over the crystal's)", "nearest atoms", "binding (eV)"], "rows": [[1.8, -3.0, -6.3, "2 Ga at 1.81–1.83 Å from the defect's middle", 2.33], [2.8, 0.0, 2.2, "3 Ga at 2.03–2.23 Å from the defect's middle"], [0.0, 2.4, 24.3, "2 Ga at 2.21–2.22 Å from the defect's middle", 0.95], [-4.8, -0.6, null, "1 Ga at 1.55 Å from the defect's middle"], [-4.2, 2.8, 4.7, "2 Ga at 2.07 Å from the defect's middle", 0.54], [9.5, -8.2, -0.1, "2 Ga at 1.92–2.07 Å from the defect's middle", 0.15, "between the dislocations"]]}, "structures_in_r²SCAN": {"about": "Of the main states. Atoms are given in Å from the middle of the defect, with z along the line, and at the core y normal to {001}. The crystal's nearest neighbours are 2.36 Å apart.", "clean_core": {"period_ang": 3.86, "in_7.71_ang_of_line": {"rings_of_3_4_5_or_7_atoms": {"5": 4, "7": 4}, "atoms_without_their_four_usual_neighbours": {"Ga bonded to 1 Ga and 3 P": 4}}, "shortest_and_longest_bonds_ang": {"Ga–P": [2.27, 2.62], "Ga–Ga": [2.42, 2.42]}, "least_and_greatest_bond_angle_deg": [99, 133]}, "at_the_core": {"ang_from_the_core's_middle": 3.5, "side": "the extra half-plane's (compressed)", "clean_site's_Voronoi_volume_percent_over_the_crystal's": -6.3, "clean_site's_neighbours": {"Ga": 4}, "electron's_potential_energy_at_the_clean_site_over_the_far_atoms'_eV": 0.99, "nearest_atoms": "2 Ga at 1.81–1.83 Å from the defect's middle", "ang_off_its_site": 0.0, "host_atoms_that_moved_over_0.3_bonds": 0, "moment_added_to_the_cell_muB": 0.0, "charge_correction_eV": 0.08, "atoms": ["Ga -1.24 -1.32 0.00", "Ga 1.36 -1.22 0.00", "Ga -0.64 1.43 -2.23", "Ga -0.64 1.43 2.23", "P -3.22 -0.07 0.00", "P 3.22 0.24 0.00", "P 1.04 2.95 1.90", "P 1.04 2.95 -1.91", "P -1.69 -2.68 1.88", "P -1.69 -2.68 -1.89", "P 1.94 -2.56 1.89", "P 1.94 -2.56 -1.89", "Ga -3.01 1.22 1.93", "Ga -3.01 1.22 -1.93", "P 0.02 -0.01 -3.90", "P 0.02 -0.01 3.90", "Ga 3.12 1.61 1.92", "Ga 3.12 1.61 -1.92"]}, "in_the_perfect_crystal": {"nearest_atoms": "4 Ga at 2.08–2.62 Å from the defect's middle", "ang_off_its_site": 0.0, "host_atoms_that_moved_over_0.3_bonds": 0, "moment_added_to_the_cell_muB": 0.0, "charge_correction_eV": 0.07, "atoms": ["Ga -1.00 0.59 1.73", "Ga -0.05 -2.09 0.10", "Ga 2.45 0.86 0.02", "Ga -1.25 0.86 -2.14", "P -1.08 3.02 1.87", "P 1.06 -3.04 -1.84", "P -3.30 -0.02 1.90", "P -2.21 -3.10 0.01", "P 0.00 -0.02 3.81", "P 1.09 -3.10 1.93", "P 3.33 -0.01 -1.94", "P 2.21 3.16 0.00", "P -1.10 3.16 -1.92", "P 0.02 -0.01 -3.87", "P 3.35 -0.02 1.96", "P -3.37 -0.02 -1.92"]}}, "notes_on_the_results": {"doubts": ["So whatever happens over about 5 Å from a core may owe more to the cell than to a lone dislocation."]}, "run_times": ["r²SCAN relaxation of the host alone in the dipole's cell, with a search for lower electronic states, in our DFT code (560 atoms): 37 s on one H200.", "a search of a defect's sites and shapes, with the learned potential PET-MAD, 2 runs (560 to 576 atoms): 189 to 414 s each on 16 vCPUs (AMD EPYC).", "r²SCAN relaxation of the defect in the dipole's cell, with a search for lower electronic states, in our DFT code, 26 runs (559 atoms): 40 to 131 s each on one H100.", "relaxations with a learned potential, and not DFT, 22 runs (559 to 575 atoms): 4 to 12 s each on one shared H100.", "HSE06 single point of the defect in the dipole's cell, with a search for lower electronic states, in our DFT code, 4 runs (559 atoms): 80 to 92 s each on one H100.", "HSE06 single point of the host alone in the dipole's cell, with a search for lower electronic states, in our DFT code (560 atoms): 84 s on one H200.", "HSE06 single point of the defect in the dipole's cell, with a search for lower electronic states, in our DFT code, which lacked memory, which ended unfinished: 1,477 s on 60 vCPUs (Intel Xeon).", "r²SCAN relaxation of carriers that the clean core traps, in the dipole's cell, with a search for lower electronic states, in our DFT code (560 atoms): 41 s on one H200.", "HSE06 single point of carriers that the clean core traps, in the dipole's cell, with a search for lower electronic states, in our DFT code (560 atoms): 81 s on one H100.", "r²SCAN relaxation of carriers that the clean core traps, in the dipole's cell, with a search for lower electronic states, in our DFT code (560 atoms): 63 s on one H100.", "dielectric-dependent r²SCAN hybrid single point of the defect in the dipole's cell, with a search for lower electronic states, in our DFT code (559 atoms): 118 s on one H100.", "dielectric-dependent r²SCAN hybrid single point of the host alone in the dipole's cell, with a search for lower electronic states, in our DFT code (560 atoms): 104 s on one H200.", "r²SCAN relaxation of the host alone in the perfect supercell, with a search for lower electronic states, in our DFT code (576 atoms): 35 s on one H200.", "r²SCAN relaxation of the defect in the perfect supercell, with a search for lower electronic states, in our DFT code, 26 runs (575 atoms): 41 to 197 s each on one H100.", "HSE06 single point of the defect in the perfect supercell, with a search for lower electronic states, in our DFT code, 5 runs (575 atoms): 85 to 93 s each on one H100.", "HSE06 single point of the host alone in the perfect supercell, with a search for lower electronic states, in our DFT code (576 atoms): 79 s on one H200.", "dielectric-dependent r²SCAN hybrid single point of the defect in the perfect supercell, with a search for lower electronic states, in our DFT code (575 atoms): 118 s on one H100.", "dielectric-dependent r²SCAN hybrid single point of the host alone in the perfect supercell, with a search for lower electronic states, in our DFT code (576 atoms): 112 s on one H200."]}